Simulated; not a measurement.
{"formula": "CaPt3O6", "space_group": "Cmmm", "property": "Seebeck coefficient against doping and temperature", "of": {"carriers": "electrons"}, "method": {"name": "Boltzmann equation at a constant relaxation time, on HSE06's bands with spin–orbit coupling, as our own script fitted them to its levels and r²SCAN's", "program": "The DFT code and BoltzTraP2 26.3.1", "known_error": "In our tests on 16 doped crystals with gaps under 1 eV in r²SCAN, it missed 66 measured coefficients by 20 μV/K in the median, and nine in ten by under 70."}, "notes": ["BoltzTraP2 interpolated the bands from 454 k-points that symmetry leaves distinct, and misses further points near the edges by about 1 meV.", "Each mass is that of one parabolic band with as many electrons and the same conductivity or Seebeck coefficient. Those are of the electrons alone, and count the undoped crystal's own among them.", "The values without an axis are for grains of all orientations side by side.", "While one sign of carrier conducts, the coefficient depends on how the relaxation time changes with energy, and not on its length. The second set of values has scattering in proportion to the density of states, which in doped crystals missed measurements by more, nearly always falling short, and sometimes had the wrong sign.", "Doping only moves the Fermi level in the static crystal's bands, which is crude at 10²¹ per cm³. Phonon drag and polarons are left out, and whether the crystal can be so doped or so heated isn't calculated."], "caution": "Some of these results are doubtful; see the notes after them.", "values": {"net_doping_per_cm3": [1e+18, 1e+19, 1e+20, 1e+21], "seebeck_coefficient_microvolt_per_K": {"300 K": [-618, -421, -232, -91], "600 K": [-720, -526, -331, -155], "900 K": [104, -529, -384, -196]}, "seebeck_coefficient_with_scattering_by_density_of_states_microvolt_per_K": {"300 K": [-550, -354, -174, -44], "600 K": [-653, -459, -267, -108], "900 K": [344, -437, -329, -157]}, "seebeck_coefficient_by_axis_microvolt_per_K": {"a": {"300 K": [-601, -403, -213, -66], "600 K": [-689, -491, -295, -117], "900 K": [-687, -538, -342, -155]}, "b": {"300 K": [-632, -434, -240, -80], "600 K": [-717, -518, -322, -140], "900 K": [-713, -564, -368, -177]}, "c": {"300 K": [-625, -428, -249, -125], "600 K": [-755, -570, -375, -192], "900 K": [401, -494, -425, -231]}}, "conductivity_over_relaxation_time_1e18_per_ohm_m_s": {"300 K": [0.013, 0.13, 1.2, 12], "600 K": [0.012, 0.12, 1.2, 12], "900 K": [0.047, 0.13, 1.2, 12]}, "conductivity_over_relaxation_time_by_axis_1e18_per_ohm_m_s": {"a": {"300 K": [0.014, 0.14, 1.4, 10], "600 K": [0.011, 0.11, 1.1, 8.9], "900 K": [0.016, 0.093, 0.9, 7.7]}, "b": {"300 K": [0.014, 0.14, 1.5, 14], "600 K": [0.014, 0.14, 1.4, 13], "900 K": [0.022, 0.13, 1.3, 12]}, "c": {"300 K": [0.0094, 0.094, 0.92, 12], "600 K": [0.012, 0.12, 1.2, 14], "900 K": [0.1, 0.16, 1.4, 16]}}, "undoped_seebeck_coefficient_microvolt_per_K": {"600 K": 524, "900 K": 358}, "undoped_seebeck_coefficient_with_scattering_by_density_of_states_microvolt_per_K": {"600 K": 599, "900 K": 532}, "undoped_seebeck_coefficient_by_axis_microvolt_per_K": {"a": {"600 K": -984, "900 K": -718}, "b": {"600 K": -1009, "900 K": -744}, "c": {"600 K": 833, "900 K": 551}}, "undoped_conductivity_over_relaxation_time_1e18_per_ohm_m_s": {"600 K": 0.0013, "900 K": 0.054}, "undoped_conductivity_over_relaxation_time_by_axis_1e18_per_ohm_m_s": {"a": {"600 K": 0.00029, "900 K": 0.01}, "b": {"600 K": 0.00036, "900 K": 0.014}, "c": {"600 K": 0.0032, "900 K": 0.14}}, "undoped_carriers_of_each_sign_per_cm3": {"600 K": 2.5e+16, "900 K": 1.1e+18}, "fermi_level_above_the_conduction_band_bottom_eV": {"300 K": [-0.12, -0.06, 0.01, 0.13], "600 K": [-0.29, -0.18, -0.05, 0.11], "900 K": [-0.46, -0.32, -0.14, 0.08]}, "conductivity_mass_in_electron_masses": {"300 K": [2.2, 2.2, 2.3, 2.3], "600 K": [2.3, 2.3, 2.3, 2.3], "900 K": [2.3, 2.3, 2.3, 2.4]}, "seebeck_mass_in_electron_masses": {"300 K": [2.6, 2.6, 2.7, 3.2], "600 K": [3.0, 3.0, 3.0, 3.2], "900 K": [3.1, 3.1, 3.1, 3.1]}, "highest_power_factor_over_relaxation_time_1e10_W_per_m_K2_s": {"300 K": 10, "600 K": 29, "900 K": 46}, "doping_at_that_power_factor_per_cm3": {"300 K": 1e+21, "600 K": 1e+21, "900 K": 1e+21}, "seebeck_coefficient_at_that_power_factor_microvolt_per_K": {"300 K": -91, "600 K": -155, "900 K": -196}, "with_a_coefficient_of_at_least_100_microvolt_per_K": {"highest_power_factor_over_relaxation_time_1e10_W_per_m_K2_s": {"300 K": 9.9}, "doping_at_that_power_factor_per_cm3": {"300 K": 8e+20}, "seebeck_coefficient_at_that_power_factor_microvolt_per_K": {"300 K": -100}}, "gap_of_these_bands_eV": 1.02}, "structure": {"cell": {"a": 7.228, "b": 10.181, "c": 3.228}, "sites": [["Ca", "2a", 0, 0, 0], ["Pt", "2b", 0.5, 0, 0], ["Pt", "4f", 0.25, 0.25, 0.5], ["O", "4j", 0, 0.1625, 0.5], ["O", "8p", 0.2059, 0.3699, 0]], "relaxed_in": "r²SCAN", "starting_structure": "a calculated one, made by putting other elements into a structure from the Materials Project or the Crystallography Open Database and relaxing it with the learned potential PET-OMat"}, "ground_state": {"method": "r²SCAN", "program": "dft", "energy_above_hull_meV_per_atom": 0, "magnetic_order": "none"}, "notes_on_the_results": {"notes": ["The bands are r²SCAN's, corrected by a fit to HSE06's own levels at 54 k-points. Near the edges the fit misses a point that is left out of it by about 5 meV, on average.", "The bands have a gap of 1.02 eV, against a gap of 0.26 eV in r²SCAN with spin–orbit coupling.", "Within 0.3 eV of their bottom, the conduction bands have minima at the zone-boundary point k = (0, 1, 0.5) (one valley) and at a point near k = (0, 1, 0.39) (2 valleys, 0.27 eV higher). Here k is in the reciprocal axes of the conventional cell. Valleys with a barrier of under 15 meV between them count as one.", "The undoped crystal's own electrons and holes change the coefficient by 10 μV/K or more up to 10¹⁹ per cm³ at 900 K, and the second set's often at heavier doping and lower temperature too. Those values, of which some even have their sign reversed, hang on the gap, and on giving electrons and holes the same relaxation time.", "The undoped values hang on the gap, and the coefficient above all on the assumption that electrons and holes have the same relaxation time. At 600 K they hold only for a perfect crystal, since a real one's defects can outnumber so few carriers. At 300 K the gap is too wide for the sums to give them.", "The highest power factor is sought among the dopings of 10¹⁷ to 10²¹ per cm³ that give the coefficient the carriers' own sign, and leave the Fermi level within 0.5 eV of the gap. At 300, 600 and 900 K it is still rising at one of those limits. At 300 K its coefficient is under 100 μV/K in size, so the carriers' own conduction of heat would leave a poor thermoelectric.", "The remaining notes are on the crystal's structure and ground state.", "In r²SCAN, a gap as narrow as this crystal's is often half the real one, or less."]}, "run_times": {"this_property": ["r²SCAN+SOC single point with band energies, 8 runs (10 atoms, 144 k-points): from 8 s (bands at 12 k-points) to 22 s (bands at 124 k-points) on 16 vCPUs (AMD EPYC), summing to 1.9 min.", "Gaussian-process model of a hybrid's correction to the bands, 4 runs: 1 to 2 s each on 4 vCPUs (AMD EPYC), summing to 5 s.", "HSE06+SOC single point with band energies, 3 runs (10 atoms, 45 k-points, light settings): from 43 s (bands at 18 k-points) to 47 s (bands at 12 k-points) on 16 vCPUs (AMD EPYC), summing to 2.3 min.", "BoltzTraP2, band interpolation and Boltzmann transport (10 atoms, 5 bands, 454 irreducible k-points): 5 s on 4 vCPUs (AMD EPYC).", "BoltzTraP2, band interpolation and search for valleys (10 atoms, 5 bands, 454 irreducible k-points): 3 s on 4 vCPUs (AMD EPYC).", "Together these used 67 vCPU-minutes."]}}